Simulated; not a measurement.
{"formula": "Cr2O3", "space_group": "R-3c", "property": "relaxed structure and ground state", "method": {"name": "PBE+U (U = 2.8 eV on Cr)", "program": "dft", "in_general": "The crystal is relaxed with density functional theory in a plane-wave PAW code, using PBE+U, with spin. That is PBE, a GGA functional, with Dudarev's U of 2.4 eV on V, 2.8 eV on Cr, 3.9 eV on Mn, 3.5 eV on Fe, 3.32 eV on Co, 6.2 eV on Ni, 4.38 eV on Mo and 6.2 eV on W. DFT starts from a learned potential's guess (PET-MAD or PET-OMat) where that lies near the starting structure, and from the starting structure too where the guess goes far. A few collinear magnetic orders are tried wherever a moment survives, and the relaxation keeps the starting symmetry unless such an order, or an order of the orbitals, lowers it. All this is at 0 K, for perfectly ordered crystals, without zero-point energy, spin–orbit coupling or long-range dispersion forces. Each U acts on the metal's d orbitals, made orthogonal to its neighbours' orbitals. The values are those that Wang et al. use (2021, Sci. Rep. 11, 15496), but we refitted V's, Cr's and Fe's to measured enthalpies, since theirs act on other orbitals and are too strong on these. With a U the d electrons can settle in several states, so the DFT code searches for the lowest within the cell. Where its orbitals have less symmetry than the crystal, the atoms are free to follow.", "caveats": ["The reference energies of O₂, F₂, Cl₂ and each metal with a U, and most values of U, were fitted to measured formation enthalpies, which may have included this crystal's."]}, "values": {"volume_Å3_per_atom": 10.02, "density_g_per_cm3": 5.04, "formation_energy_eV_per_atom": -2.342, "band_gap_eV": 2.73, "least_direct_gap_eV": 2.8, "magnetic_order": "antiferromagnetic", "net_spin_moment_μB_per_formula_unit": 0.0, "largest_atomic_spin_moment_μB": 2.43}, "structure": {"cell": {"a": 5.025, "c": 13.749}, "sites": [["Cr", "12c", 0, 0, 0.1522], ["O", "18e", 0.3042, 0, 0.25]], "relaxed_in": "PBE+U (U = 2.8 eV on Cr)", "starting_structure": "a measured one from the Crystallography Open Database", "before_relaxation": {"space_group": "R-3c", "cell": {"a": 4.957, "c": 13.592}, "sites": [["Cr", "12c", 0, 0, 0.1525], ["O", "18e", 0.3057, 0, 0.25]]}}, "measured": ["Measured at an unlisted temperature: a = 4.957 Å and c = 13.592 Å (Sawada, Materials Research Bulletin, 1994; COD 9015000). The relaxed volume is 4.0% larger. In the measured cell, the relaxed fractional coordinates put every atom within 0.01 Å of its measured place."], "notes_on_the_results": {"notes": ["Relaxed Cr₂O₃: space group R-3c, 10 atoms in the primitive cell, 10.02 Å³ per atom, 5.04 g/cm³", "Neighbours: Cr has 6 O (3 at 1.99 and 3 at 2.04 Å) [CrO₆ octahedron, angles 81 to 99°]. O has 4 Cr (2 at 1.99 and 2 at 2.04 Å). The shortest Cr–Cr distance is 2.69 Å.", "Formation energy: −2.342 eV per atom, from Cr's fitted energy and O₂'s fitted energy.", "Magnetism: antiferromagnetic, with no net moment. Spins are opposed in all of the Cr–Cr pairs at 2.69 Å and in all at 2.93 Å. The spins form alternating (012) layers, 1.4 to 2.2 Å apart. The moments within atomic spheres, whose radii are about 0.4 of each atom's shortest bond and so grow with it, are Cr ±2.43 μB.", "This is the lowest state found from 12 collinear starts. On the structure relaxed from parallel spins, rougher runs with fewer k-points give the states these energies in meV per Cr, by the share of Cr–Cr pairs that are opposed: this order (all at 2.73 Å, all at 2.96 Å and none at 3.70 Å), −20; all at 2.73 Å, 2/3 at 2.96 Å and 1/3 at 3.70 Å, −8.2; all at 2.73 Å, half at 2.96 Å and half at 3.70 Å, −1.4; parallel, 0. With each relaxed and with the full k-points, this state lies 27 meV per Cr below parallel spins. The list leaves out further states, from +7.4 up.", "Occupations of the d shells' natural orbitals, out of 1 for each spin, with U = 2.8 eV on Cr: Cr, majority 0.98 × 3, 0.33 × 2 and minority 0.24 × 2, 0.09, 0.08 × 2.", "Band gap (PBE+U): 2.73 eV, indirect, from a point near k = (0.17, 0.17, 0) to a point near k = (0, 0.41, 0.73). The least direct gap is 2.80 eV, at the zone-boundary point k = (0, 0.5, 1). Here k is in the reciprocal axes of the conventional cell."]}, "run_times": {"this_calculation": ["PBE+U single point, 15 runs: from 2 s (10 atoms, 4×4×4 k-mesh, light settings) to 31 s (10 atoms, 432 k-points, spin-polarised) on 4 vCPUs, summing to 2.2 min.", "PBE+U relaxation, 2 runs (10 atoms, 108 k-points, spin-polarised): 16 s (4 steps) and 38 s (5 steps) on 4 vCPUs (Intel Xeon).", "PBE+U single point with band energies, 3 runs (10 atoms, 432 k-points, spin-polarised): from 35 s (bands at 67 k-points) to 36 s (bands at 15 k-points) on 4 vCPUs (Intel Xeon), summing to 1.8 min.", "Together these used 19 vCPU-minutes."]}}